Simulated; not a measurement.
{"formula": "CaGaAlSe4", "space_group": "P4/nbm", "property": "electronic permittivity and Born charges", "method": {"name": "HSE06 perturbation theory, with the ions held, on the structure from r²SCAN+rVV10", "program": "dft", "known_error": "In our tests of HSE06 on 19 crystals without moments, the electronic permittivity was typically 2% from the measured one, and at worst 35% too low."}, "notes": ["The indices and the reflectance, at normal incidence, hold well below the gap and above the vibrations, and the polarisability is by Clausius and Mossotti's relation. A single permittivity is a mean over directions, and the single index and the reflectance follow from the mean electronic permittivity. The principal indices are listed lowest first, and the birefringence is their spread.", "Tensors have x along a and y in the plane of a and b, and a Born tensor is that of the atom at its site's listed position, with a row for each direction of the field.", "The structure's stability wasn't tested in HSE06.", "The remaining notes are on the crystal's structure and ground state.", "The gap in r²SCAN+rVV10 is typically 20 to 30% too narrow, by our tests."], "structure": {"origin_choice": 2, "cell": {"a": 7.474, "c": 6.202}, "sites": [["Ca", "2a", 0.25, 0.25, 0], ["Ga", "2c", 0.75, 0.25, 0], ["Al", "2d", 0.75, 0.25, 0.5], ["Se", "8m", 0.0757, 0.9243, 0.249]], "relaxed_in": "r²SCAN+rVV10", "starting_structure": "a calculated one, made by putting other elements into a structure from the Materials Project or the Crystallography Open Database and relaxing it with the learned potential PET-OMat"}, "values": {"electronic_permittivity": 5.72, "refractive_index": 2.39, "principal_refractive_indices": [2.32, 2.32, 2.527], "birefringence": 0.207, "reflectance_below_the_gap": 0.168, "electronic_polarisability_Å3_per_formula_unit": 25.3, "electronic_permittivity_tensor": [[5.38, 0, 0], [0, 5.38, 0], [0, 0, 6.39]], "born_charges_e": [{"site": "Ca", "mean": 2.57, "tensor": [[2.96, 0, 0], [0, 2.96, 0], [0, 0, 1.79]]}, {"site": "Ga", "mean": 2.37, "tensor": [[2.19, 0, 0], [0, 2.19, 0], [0, 0, 2.74]]}, {"site": "Al", "mean": 2.76, "tensor": [[2.13, 0, 0], [0, 2.13, 0], [0, 0, 4.03]]}, {"site": "Se", "mean": -1.93, "tensor": [[-1.82, 0.26, -0.14], [0.26, -1.82, 0.14], [-0.13, 0.13, -2.14]]}]}, "ground_state": {"method": "r²SCAN+rVV10", "program": "dft", "energy_above_hull_meV_per_atom": 13, "magnetic_order": "none"}, "run_times": {"this_property": ["HSE06 single point (14 atoms, 3×3×3 k-mesh): 41 s on 16 vCPUs (Intel Xeon).", "HSE06 DFPT permittivity and Born charges with their ground state (14 atoms, 3×3×3 k-mesh, further k-points of its own for the field's response): 2.8 min on 32 vCPUs (Intel Xeon).", "Together these used 1.7 vCPU-hours."]}}